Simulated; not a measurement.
{"material": "amorphous Si₅₉Mg₃₆Al₅ oxide", "family": "silicate glasses and oxynitrides", "design": {"base": "Si", "second": "Mg", "second_percent": 36, "third": "Al", "third_percent": 5, "fourth": null, "fourth_percent": 0, "nitrogen": 0}, "nominal_atomic_percent": {"Al": 1.91, "Mg": 13.77, "O": 61.76, "Si": 22.56}, "method": "One cell of this glass, which learned potentials quenched from the melt and DFT then relaxed. One cell's values scatter about the glass's. Springs kept the hot anions from pairing. So fast a quench leaves more disorder than a real glass has, and the composition may really crystallise or unmix. VASP then calculated the cells in r²SCAN+rVV10 at one k-point, without spin. A cell counts as relaxed if no force is over 0.15 eV/Å. A learned potential proposes how the ions follow a strain or a field, and directions in which it slides are pinned. That can leave one cell's modulus a fifth too high. The moduli are Voigt's averages, an upper bound. Neighbours are counted within 1.32 times the cation's usual distance to its three nearest anions, and their means are over the cations. The mean bond length averages each kind of bond's median. The formation energy is from the elements' crystals and molecules, whose runs had their own cutoff and k-meshes, with no correction. The electrons' responses are plain r²SCAN's. The spectrum is of independent electrons on a finer mesh, with the empty bands raised by HSE06's shift. Tauc's line is fitted where α is 30,000 to 200,000 per cm, and no gap is given where it ends well below the cells' lowest transitions. The index is at 633 nm, from ε∞ in a finite field, with that spectrum's dispersion.", "check_against_measurements": {"summary": "Against measurements on dense films and bulk glasses of oxides and oxynitrides, this method's mean error, and its root-mean-square error in a change, were: density 1% low and 5% (45 cases); Young's modulus 18% low and 21% (29 cases); index 1% high and 3% (34 cases); dielectric constant κ 3% low and 37% (76 cases); Tauc gap 13% low and 23% (31 cases, and 1 with no value). Over amorphous materials of all sorts, they were 1% high and 2% for 50 bond lengths, and 1% high and 13% for 53 coordination numbers. No formation energy or thermal conductivity was compared.", "properties": {"density": {"bar": "met", "least_change_taken_as_resolved": "12%"}, "Young's modulus": {"bar": "missed, with an error in a change of 21% (23% among films), against a bar of 11% and 64% for predicting no change", "least_change_taken_as_resolved": "26%"}, "refractive index": {"bar": "missed, with an error in a change of 4.1% among films, against a bar of 3.5% and 19% for predicting no change", "least_change_taken_as_resolved": "7%"}, "dielectric constant κ": {"bar": "missed, with an error in a change of 37% (45% among films), against a bar of 15% and 90% for predicting no change", "least_change_taken_as_resolved": "57%"}, "Tauc gap": {"bar": "missed, with an error in a change of 23%, against a bar of 9% and 39% for predicting no change", "least_change_taken_as_resolved": "26%"}, "mean bond length": {"bar": "missed, with an error in a change of 2.7% among films, against a bar of 2% and 22% for predicting no change", "least_change_taken_as_resolved": "4%"}, "mean coordination number": {"bar": "missed, with an error in a change of 13% (15% among films), against a bar of 10% and 69% for predicting no change", "least_change_taken_as_resolved": "17%"}}}, "atoms_in_the_cell": {"Al": 2, "Mg": 14, "O": 63, "Si": 23}, "density_g_per_cm3": 2.674, "youngs_modulus_gpa": 95.122, "mean_coordination": 4.359, "mean_bond_length_angstrom": 1.811, "formation_energy_ev_per_atom": -2.987, "static_dielectric_constant": 6.092, "refractive_index": 1.568, "tauc_gap_ev": 5.922, "bulk_modulus_gpa": 62.601, "shear_modulus_gpa": 38.148, "electronic_dielectric_constant": 2.427, "hse06_gap_between_levels_at_gamma_ev": 5.447, "failures": [], "structure_from_the_learned_potential": {"cubic_cell_side_angstrom": 10.875, "positions_angstrom": {"Al": [[2.663, 5.596, 3.121], [6.259, 2.147, 7.701]], "Mg": [[4.823, 9.942, 7.204], [10.124, 7.169, 4.854], [2.682, 0.23, 5.779], [8.851, 7.166, 7.918], [8.435, 3.541, 5.589], [5.091, 2.164, 0.177], [0.522, 9.837, 3.918], [10.27, 4.405, 7.366], [0.16, 1.249, 9.106], [9.898, 9.964, 6.526], [10.69, 6.983, 2.101], [2.362, 2.979, 4.208], [5.306, 4.373, 4.908], [4.648, 7.473, 6.504]], "O": [[8.573, 10.621, 1.737], [1.909, 4.147, 2.523], [4.886, 2.021, 8.95], [7.788, 1.946, 6.329], [10.227, 5.908, 8.661], [7.979, 10.338, 5.686], [8.754, 3.73, 10.85], [0.462, 7.604, 10.287], [5.837, 8.548, 10.834], [0.363, 2.996, 0.793], [7.346, 4.373, 4.256], [10.457, 0.368, 4.872], [2.111, 2.415, 8.878], [3.221, 8.769, 10.442], [9.221, 1.206, 10.347], [1.909, 1.729, 2.562], [4.319, 6.536, 10.237], [8.169, 5.049, 6.983], [10.462, 5.559, 0.629], [2.189, 10.299, 1.397], [0.008, 0.667, 7.288], [2.587, 6.823, 6.392], [3.305, 0.384, 7.593], [3.149, 2.842, 0.503], [2.378, 10.483, 3.938], [1.672, 1.858, 5.576], [10.121, 2.979, 8.763], [8.646, 7.947, 5.953], [5.815, 0.647, 6.727], [5.709, 2.975, 2.225], [7.79, 7.362, 9.456], [6.694, 1.151, 0.434], [0.173, 5.77, 5.841], [3.304, 0.493, 10.2], [0.614, 8.668, 5.612], [1.648, 8.46, 8.084], [0.962, 10.165, 9.908], [3.262, 9.176, 6.107], [1.659, 4.444, 7.337], [10.261, 3.008, 5.875], [4.451, 5.28, 2.774], [4.789, 8.351, 8.329], [6.448, 1.071, 4.108], [7.002, 5.352, 1.951], [1.539, 6.866, 2.982], [10.114, 8.757, 2.912], [7.565, 8.847, 3.618], [4.328, 2.653, 4.362], [5.679, 5.929, 6.143], [6.183, 5.321, 8.738], [1.469, 4.992, 9.883], [3.794, 4.435, 8.85], [5.34, 4.342, 0.205], [7.415, 2.598, 8.894], [2.648, 4.869, 4.851], [9.291, 3.954, 2.458], [5.875, 3.59, 6.745], [8.227, 8.1, 1.147], [5.964, 8.752, 5.824], [4.357, 0.739, 2.476], [9.984, 8.909, 8.254], [9.181, 6.286, 3.366], [7.919, 9.914, 10.168]], "Si": [[3.423, 1.365, 8.82], [7.448, 8.818, 5.247], [2.436, 10.115, 10.698], [0.437, 8.769, 9.105], [4.6, 8.094, 9.903], [7.016, 0.773, 5.612], [9.955, 3.993, 1.0], [5.587, 4.582, 1.823], [2.777, 0.339, 2.594], [0.095, 1.546, 5.886], [1.722, 5.466, 6.049], [1.945, 8.35, 6.504], [5.247, 1.837, 3.32], [2.247, 4.067, 8.81], [0.185, 6.005, 10.0], [8.19, 5.057, 3.054], [6.547, 5.024, 7.186], [1.892, 2.966, 1.429], [7.46, 8.404, 10.567], [8.596, 9.115, 2.376], [4.94, 5.165, 9.723], [8.014, 0.322, 0.278], [8.799, 2.667, 9.629]]}}, "structure_relaxed_by_dft": {"cubic_cell_side_angstrom": 10.835, "positions_angstrom": {"Al": [[2.658, 5.597, 3.106], [6.222, 2.141, 7.652]], "Mg": [[4.817, 9.892, 7.203], [10.101, 7.151, 4.821], [2.726, 0.249, 5.762], [8.818, 7.135, 7.875], [8.408, 3.528, 5.539], [5.08, 2.163, 0.168], [0.543, 9.802, 3.905], [10.225, 4.396, 7.325], [0.16, 1.264, 9.087], [9.864, 9.939, 6.507], [10.662, 6.962, 2.086], [2.34, 2.974, 4.187], [5.242, 4.362, 4.877], [4.612, 7.446, 6.475]], "O": [[8.553, 10.584, 1.743], [1.886, 4.156, 2.508], [4.868, 2.006, 8.915], [7.751, 1.944, 6.301], [10.199, 5.896, 8.618], [7.959, 10.292, 5.671], [8.7, 3.729, 10.81], [0.444, 7.588, 10.272], [5.82, 8.52, 10.82], [0.355, 2.971, 0.782], [7.288, 4.358, 4.225], [10.428, 0.366, 4.85], [2.092, 2.398, 8.861], [3.198, 8.724, 10.43], [9.191, 1.212, 10.314], [1.912, 1.731, 2.551], [4.31, 6.494, 10.236], [8.147, 5.024, 6.933], [10.42, 5.532, 0.637], [2.146, 10.248, 1.414], [0.004, 0.672, 7.275], [2.578, 6.792, 6.391], [3.281, 0.348, 7.597], [3.145, 2.853, 0.491], [2.399, 10.45, 3.943], [1.688, 1.855, 5.575], [10.084, 2.99, 8.731], [8.613, 7.897, 5.926], [5.765, 0.647, 6.667], [5.704, 2.962, 2.206], [7.763, 7.325, 9.417], [6.668, 1.15, 0.447], [0.172, 5.749, 5.806], [3.298, 0.491, 10.197], [0.611, 8.643, 5.601], [1.637, 8.429, 8.075], [0.943, 10.142, 9.884], [3.261, 9.14, 6.092], [1.651, 4.413, 7.306], [10.229, 3.007, 5.839], [4.432, 5.253, 2.75], [4.77, 8.301, 8.317], [6.444, 1.049, 4.063], [6.985, 5.35, 1.917], [1.533, 6.874, 2.997], [10.08, 8.717, 2.929], [7.519, 8.808, 3.601], [4.303, 2.618, 4.333], [5.659, 5.921, 6.09], [6.169, 5.317, 8.685], [1.472, 4.982, 9.858], [3.786, 4.42, 8.799], [5.346, 4.302, 0.182], [7.374, 2.585, 8.851], [2.659, 4.852, 4.828], [9.249, 3.918, 2.465], [5.829, 3.582, 6.702], [8.219, 8.063, 1.142], [5.937, 8.725, 5.819], [4.352, 0.722, 2.433], [9.927, 8.881, 8.225], [9.153, 6.263, 3.348], [7.898, 9.881, 10.132]], "Si": [[3.404, 1.35, 8.808], [7.416, 8.774, 5.232], [2.415, 10.073, 10.677], [0.417, 8.748, 9.083], [4.581, 8.052, 9.894], [6.993, 0.764, 5.576], [9.907, 3.968, 1.0], [5.575, 4.564, 1.797], [2.773, 0.335, 2.585], [0.106, 1.544, 5.868], [1.719, 5.439, 6.027], [1.938, 8.323, 6.495], [5.237, 1.818, 3.287], [2.239, 4.049, 8.782], [0.18, 5.986, 9.971], [8.152, 5.043, 3.035], [6.523, 5.011, 7.133], [1.884, 2.969, 1.418], [7.442, 8.368, 10.531], [8.568, 9.078, 2.376], [4.934, 5.14, 9.676], [7.992, 0.327, 0.287], [8.755, 2.669, 9.587]]}}, "run_times": ["melt and quench on the learned potential PET-MAD-S 1.6 (with VASP's single points, to correct its pressure), 6 runs (102 atoms): 3,084 to 12,856 s each on 4 vCPUs (AMD EPYC, Intel Xeon).", "r²SCAN+rVV10 relaxation in VASP, 6 runs (102 atoms): 203 to 464 s each on 16 vCPUs (AMD EPYC, Intel Xeon).", "r²SCAN response to a field in VASP, 4 runs (102 atoms): 488 to 1,362 s each on 16 vCPUs (AMD EPYC, Intel Xeon).", "r²SCAN+rVV10 force constants in VASP, 4 runs (102 atoms): 345 to 581 s each on 16 vCPUs (AMD EPYC, Intel Xeon).", "r²SCAN+rVV10 elastic constants in VASP, 6 runs (102 atoms): 532 to 1,648 s each on 16 vCPUs (AMD EPYC, Intel Xeon).", "HSE06 levels in VASP, 4 runs (102 atoms): 80 to 133 s each on 16 vCPUs (AMD EPYC, Intel Xeon).", "r²SCAN optical spectrum in VASP, 4 runs (102 atoms): 314 to 429 s each on 16 vCPUs (Intel Xeon)."]}